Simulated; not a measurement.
{"formula": "V2MoSe4S2", "space_group": "P3m1", "property": "lattice thermal conductivity", "of": {"temperature_K": 300}, "method": {"name": "the phonons' Boltzmann equation by relaxation times, with three-phonon and isotope scattering but none by spins, and wave-like tunnelling between branches, on forces from r²SCAN+rVV10", "program": "The DFT code and phono3py 4.13, with our own scripts for the force constants", "known_error": "In our tests near 300 K, some in PBEsol, crystals that were too anharmonic for this method or had imaginary modes came out at 0.3 to 4 times the measured value."}, "notes": ["The crystal is taken as perfectly ordered, and any mixing of its elements on one kind of site, as in a solid solution, would usually lower the conductivity, and greatly if their masses differ widely.", "The forces are those of the ferrimagnetic state that was calculated, at 0 K. Heat that the spins carry is left out, and so is their scattering of phonons. That scattering would lower the lattice's part, above all where the spins are disordered. In our test at 300 K, MnF₂, MnO and MnTe, and NiO and Fe₂O₃ with a U, came out at 0.7 to 1.4 times their measured conductivities, but Cr₂O₃ at 3.4 times.", "An element's sites are numbered in the order in which the structure lists them.", "The remaining notes are on the crystal's structure and ground state.", "r²SCAN+rVV10 can choose the wrong magnetic order, or give one to a crystal that really has none."], "caution": "Some of these results are doubtful; see the notes after them.", "values": {"conductivity_W_per_m_K": null}, "structure": {"cell": {"a": 3.269, "c": 19.658}, "sites": [["V", "1a", 0, 0, 0], ["V", "1b", "1/3", "2/3", 0.33], ["Mo", "1a", 0, 0, 0.6508], ["Se", "1a", 0, 0, 0.2486], ["Se", "1a", 0, 0, 0.4112], ["Se", "1b", "1/3", "2/3", 0.0814], ["Se", "1b", "1/3", "2/3", 0.9187], ["S", "1b", "1/3", "2/3", 0.5731], ["S", "1b", "1/3", "2/3", 0.7284]], "relaxed_in": "r²SCAN+rVV10", "starting_structure": "a calculated one from the Alexandria database"}, "ground_state": {"method": "r²SCAN+rVV10", "program": "dft", "energy_above_hull_meV_per_atom": 35, "magnetic_order": "ferrimagnetic", "kind_of_order_is_decided_in_this_method": false}, "notes_on_the_results": {"notes": ["The conductivity isn't settled, since the fitted force constants give imaginary phonons, among them one of 11i cm⁻¹ at A (in the Brillouin zone of P3m1), moving the atoms mostly perpendicular to c, with 47% of its kinetic energy on Se (16% on Se4 and 15% on Se3), 22% on Mo, 15% on V (10% on V1) and 15% on S, so the crystal may be unstable at 0 K in this method, though the error from the fit or the k-points can be as large in a soft mode.", "With the imaginary modes simply left out, phono3py gives 25 W/(m K) at 300 K, as a mean over directions, with principal values from 0.78 to 37. That is by relaxation times and tunnelling, and without four-phonon scattering. It may be far off, and counts as no value. In our test in DFT, five real crystals with modes of up to 110i cm⁻¹ came out at 0.3 to 1.9 times their measured conductivities.", "Its harmonic spectrum, by frozen waves, leaves it unsettled whether any mode is imaginary. The lowest came out at 12i cm⁻¹ at A.", "The remaining notes are on the crystal's structure and ground state.", "The magnetic order is undecided, since the lowest states are too close to rank with confidence. Its opposed V moments are equal, as in an antiferromagnet, and it counts as ferrimagnetic only because no symmetry relates their sites.", "The gap depends on the order: in r²SCAN+rVV10 and on the same k-points, another state, with a net moment of 2.0 μB per formula unit, has a gap that is 0.07 eV narrower.", "Calculated moments can open a gap as narrow as this crystal's in one that is really a metal, as r²SCAN's do in TaSe₂, though a real gap may also be wider."]}, "run_times": {"this_property": ["Drawing of randomly displaced supercells: 2 s on 4 vCPUs (AMD EPYC).", "r²SCAN+rVV10 single point, 162 runs (spin-polarised): from 37 s (27 atoms, 48 k-points) to 2.1 min (45 atoms, 48 k-points) on 16 vCPUs (AMD EPYC), summing to 3.0 h.", "phono3py, harmonic phonons, after a fit of force constants to given forces (9 atoms, 1,083 q-points): 39 s on 16 vCPUs (AMD EPYC).", "phono3py, phonon Boltzmann transport by relaxation times with three-phonon scattering, after a fit of force constants to given forces (9 atoms, 1,083 q-points): 2.1 min on 16 vCPUs (AMD EPYC).", "Together these used 49 vCPU-hours."]}}